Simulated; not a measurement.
{"fragment": "C2H6", "formula": "C2H6", "face": "η₂-CuAl(001)", "about": "Part of a network of reactions for the thermal atomic layer deposition of CuAl on itself. The slab was cut from the crystal at rev-vdW-DF2's lattice (a = 12.064, b = 4.085, c = 6.914 Å), and is 11.3 Å thick, with its lowest 70% of atoms held and Al and Cu outermost. That cell is monoclinic, with β = 124.9°. In rev-vdW-DF2 it had the lowest surface energy of 43 endings of 6 low-index faces that aren't polar, each in its smallest cell, at chemical potentials midway between those of the film's equilibria with its two neighbouring solids. In rev-vdW-DF2's tests of this slab with Cl, CO and an adatom, a finer k-mesh than the energies' moved an energy of adsorption by up to 0.02 eV (1.6%), a wider cell (where the site was the same) by 0.01 eV (1.1%), and more held layers by 0.05 eV (3.6%), where the percentages are of those energies' mean size. The film is taken to be this form of the crystal, though it may grow in another, or be amorphous.", "method": "Plane-wave PAW DFT. rev-vdW-DF2 made the structures and vibrations, from starts that learned potentials proposed, and r²SCAN+rVV10, optB88-vdW and RPBE are single points on those structures. optB88-vdW is close kin to rev-vdW-DF2, so their agreement shows little, and RPBE has no dispersion, so it binds large fragments too weakly. A star marks what is adsorbed. Each fragment is alone in its cell on a clean face, where a film that grows is crowded and rough. Energies are electronic, with no zero-point energy unless they say so. The slab is Al60Cu55, with its lowest 80 atoms held, in a cell of 1.23 nm² by 30 Å, with a dipole correction. Its k-mesh is 2×2 shifted for structures and 3×3 shifted for energies, which are extrapolated from a Gaussian smearing of 0.2 eV. Each energy had a search for lower electronic states. rev-vdW-DF2's also tested for a magnet, and the other methods have spin only where it found one. Free molecules and solids were relaxed in rev-vdW-DF2 too, in cells and meshes of their own, and each method has one cutoff for them and the slab. Atoms count as bonded within 1.22 times the sum of their covalent radii plus 0.1 Å, and hollows of different stacking aren't told apart. Wavenumbers are with the slab held still, so by the reduced mass the stretch of a bond to one of its atoms is too low, by up to about half where that atom is much the lighter.", "search": "The learned potential PET-MAD relaxed 40 starts, which were made by docking it at random sites. It then tried 16 changes to the lowest. Another learned potential relaxed 96 more starts. DFT relaxed 5 of the proposed structures.", "known_errors": ["Against 9 binding energies of H, O and small molecules on Ru, Rh and Ir, derived from measurements, the mean absolute error was 0.33 eV (29% of the mean size) in rev-vdW-DF2, 0.49 (43%) in r²SCAN+rVV10, 0.33 (29%) in optB88-vdW and 0.29 (25%) in RPBE. In rev-vdW-DF2, all of them were too strong. RPBE's error is mostly that of NH₃ and two alkanes, which it binds too weakly or not at all. In rev-vdW-DF2, 7 differences between them of over 0.2 eV (0.61 on average) were 25% off, and 100% had the right sign. So rev-vdW-DF2 missed our pass mark (0.2 eV and 25%, with differences under 50% off and 85% right in sign). Trends between faces are barely tested. No measured case had a halogen, a precursor or a large ligand, or was on Mo or a compound.", "A random 75 early fragments were searched again, about three times as hard and from another seed. In rev-vdW-DF2 that found a state over 0.1 eV lower (3% of a mean formation energy) in 6 of them, by at most 0.8 eV. The larger ones among them had had about 50 to 65 starts on PET-MAD, where later ones have 112."], "adsorption_energy_eV": {"reaction": "C2H6(g) → C2H6*", "rev-vdW-DF2": -0.22, "r²SCAN+rVV10": -0.24, "optB88-vdW": -0.28, "RPBE": 0.11, "range": "0.39 eV, 184% of their mean size (0.06 eV without RPBE)", "signs": "differ, but only by RPBE's"}, "formation_energy_eV": {"reaction": "2 CH4(g) → C2H6* + H2(g)", "rev-vdW-DF2": 0.49, "r²SCAN+rVV10": 0.56, "optB88-vdW": 0.44, "RPBE": 0.93, "range": "0.49 eV, 81% of their mean size (0.12 eV without RPBE)", "signs": "agree"}, "desorption": {"about": "Whole, by detailed balance with an ideal gas, assuming that every collision sticks with no barrier, on 15 sites a nm². It may react sooner. The adsorbate's atoms vibrate harmonically on a rigid slab, with imaginary modes and those under 50 cm⁻¹ raised to that, which understates the entropy of what is loosely bound.", "°C": [200, 300, 400], "rev-vdW-DF2_zero_point_change_on_adsorbing_eV": 0.01, "free_energy_of_adsorption_at_10_Pa_eV": {"rev-vdW-DF2": [0.71, 0.89, 1.07], "r²SCAN+rVV10": [0.69, 0.87, 1.05], "optB88-vdW": [0.66, 0.84, 1.01]}, "log10_rate_constant_per_s": {"rev-vdW-DF2": [11.7, 11.9, 12.1], "r²SCAN+rVV10": [11.5, 11.8, 12.0], "optB88-vdW": [11.2, 11.5, 11.7], "range": [0.5, 0.4, 0.4]}, "unbound_at_this_structure_or_too_weakly_bound_for_a_rate_in": ["RPBE"]}, "in_rev-vdW-DF2": {"bonded": "no bond to the slab", "bonds_to_the_slab_Å": "none, and the nearest contact is 2.86 Å", "own_bonds_Å": {"C1–H2": 1.1, "C1–H3": 1.1, "C1–H4": 1.1, "C1–C5": 1.52, "C5–H6": 1.1, "C5–H7": 1.1, "C5–H8": 1.1}, "bader_charge_e": -0.06, "bader_charges_e": {"C1": 0.03, "H2": -0.04, "H3": -0.0, "H4": -0.01, "C5": 0.03, "H6": -0.01, "H7": -0.01, "H8": -0.03}, "work_function_eV": {"clean": 4.09, "with_it": 3.97}, "largest_move_of_a_slab_atom_Å": 0.02, "wavenumbers_cm-1": "17 32 53 62 70 79 301 790 798 986 1169 1178 1351 1361 1440 1445 1447 1449 2906 2925 2966 2975 3001 3007", "poses_and_their_eV_above_it_on_the_structures_mesh": [["no bond to the slab", 0.0], ["no bond to the slab", 0.02]], "structure_Å": "C1 0.00 0.00 3.18; H2 -0.66 -0.08 2.30; H3 -0.66 0.16 4.05; H4 0.62 0.90 3.06; C5 0.86 -1.25 3.34; H6 0.24 -2.16 3.44; H7 1.50 -1.19 4.23; H8 1.52 -1.39 2.47"}, "run_times": ["a search for a fragment's poses with the learned potential PET-MAD (123 atoms): 284 s on 16 vCPUs (AMD EPYC).", "relaxations with a learned potential, and not DFT (123 atoms): 14 s on one shared H100.", "rev-vdW-DF2 relaxation of a slab, 6 runs (115 to 123 atoms): 109 to 745 s each on 16 vCPUs (AMD EPYC, Intel Xeon).", "rev-vdW-DF2 single point on a slab, with a search for lower electronic states, 3 runs (115 to 123 atoms): 36 to 843 s each on 16 vCPUs (AMD EPYC, Intel Xeon).", "r²SCAN+rVV10 single point on a slab, with a search for lower electronic states, 2 runs (115 to 123 atoms): 228 to 334 s each on 16 vCPUs (AMD EPYC).", "optB88-vdW single point on a slab, with a search for lower electronic states, 2 runs (115 to 123 atoms): 99 to 135 s each on 16 vCPUs (AMD EPYC, Intel Xeon).", "RPBE single point on a slab, with a search for lower electronic states, 2 runs (115 to 123 atoms): 59 to 85 s each on 16 vCPUs (AMD EPYC).", "rev-vdW-DF2 force constants of an adsorbate by finite differences in the DFT code, 2 runs (123 atoms): 765 to 1,265 s each on 16 vCPUs (AMD EPYC, Intel Xeon)."]}